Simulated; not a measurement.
{"material": "amorphous SiO₂/largely crystalline HfO₂ with an oxide layer of 50% Ge and 50% Zr", "family": "dipole layers between amorphous silica and largely crystalline hafnia", "design": {"dopant": "Ge", "codopant": "Zr", "share": 50}, "added_cations_1e14_per_cm2": {"Ge": 3.63, "Zr": 3.63}, "method": "Learned potentials made this structure. NEP89 quenched the two films, and PET-MAD relaxed them, and then, with every mass set to 25 u, melted the middle of the stack at 5000 K, held it at 3200 K for 4.5 ps, cooled it to 1400 K in 9 ps and then to 100 K, and relaxed it. r²SCAN at 500 eV (PAW, Γ point, dipole correction) then relaxed it for up to 12 steps, towards 0.12 eV/Å. Atoms tagged 0 stayed where the potentials put them, and those tagged 2 moved as one body. The undoped stacks' and crystalline oxides' values were calculated beforehand in the DFT code, with the same PAW files. A threshold shift is the vacuum step of a blank, which is the same stack with a layer of HfO₂, less this stack's.", "check_against_measurements": "This method missed its check: for six elements, differences between mean shifts were 0.32 V off, where 0.25 was allowed and predicting no change gives 0.44. That supports a large change's direction, and not its size. The other quantities are unchecked. No measured shift was compared for Ge. No measured shift was compared for Zr.", "limits": "There is no silicon channel, gate metal or fixed charge, and the layer was put at the interface by hand. The potentials have no explicit long-range electrostatics. PET-MAD's energies favour large dipoles more than r²SCAN's do, so it probably exaggerates differences between layers. The slab's free faces can set its gap. The melt's height is fixed by an assumed volume for each oxide, which the added thickness mostly repeats.", "note": "This is one small glass. Its step scatters from glass to glass by 0.6 to 1.2 V, depending on the layer, so only the mean of many is a prediction. A state's shares are as the DFT code divides it among the atoms, and another division would give other shares.", "zero_of_the_shifts": "The blank only adds HfO₂ to HfO₂, which should shift nothing, yet its vacuum step lies 0.26 ± 0.05 V from that of the stack with no layer, for an unknown cause. So the zero of these shifts is unsure by about that much, and those from the blank were mostly more negative than the measured ones. This layer's mean shift is negative from the blank and positive from the stack with no layer, so the calculation doesn't show which way it moves a threshold.", "threshold_shift_of_all_cells_V": {"mean": -0.046, "standard_error": 0.062, "cells": 127, "mean_from_the_stack_with_no_layer": 0.218}, "r2SCAN": {"vacuum_step_hafnia_less_silica_eV": -1.954, "slab_gap_eV": 3.789, "highest_filled_state_shares": {"Si": 0.02, "O": 0.96, "Hf": 0.0, "Ge": 0.0, "Zr": 0.02}, "lowest_empty_state_shares": {"Si": 0.0, "O": 0.4, "Hf": 0.59, "Ge": 0.01, "Zr": 0.0}, "threshold_shift_V": 0.582, "largest_force_left_eV_per_angstrom": 0.775, "dopants": {"Ge": {"effective_coordination_number": 4.19, "oxygen_bond_angstrom": 1.778, "share_of_its_oxygens_on_Si": 0.25, "share_of_its_oxygens_on_Hf": 0.62}, "Zr": {"effective_coordination_number": 4.75, "oxygen_bond_angstrom": 2.058, "share_of_its_oxygens_on_Si": 0.47, "share_of_its_oxygens_on_Hf": 0.42}}, "Si_O_Si_bridges": 44, "oxygens_on_one_Si": 10, "O_O_bonds": 0}, "structure_from_the_learned_potentials": {"cell_angstrom": [10.5, 10.5, 29.0], "elements": "Si Si Si O Si O Si O O O O Si Si Si Si O O Si O Si Si O O Si O Si O O Si O O Si O Si O Si Si O Si Si Si O O O O O O O O Si O O O O Si O O O O O O O O O O O O O O O O O O Hf Hf O O O O O O O O O Hf O O O O O O O O Hf O O O Hf O Hf O O Hf O Hf Hf Hf O O O Hf O O Hf Hf O O Hf O O Hf Hf O O O Hf Hf O O Hf Hf O Hf O O O O Hf Hf O O Hf O O Ge Zr O Ge O O O O Ge O O O Zr O O O O Ge O O Zr Zr O O", "tags": "101111000111011101011101101001101000010001110000010101001001000001010111211112112111222122212111221211221122222222112222112121111211212112121221111111111111111111111111", "positions_angstrom": [[3.132, 6.642, 11.463], [4.583, 10.281, 6.156], [5.868, 5.917, 11.087], [10.222, 1.854, 12.119], [8.916, 8.685, 12.147], [8.281, 3.783, 10.147], [7.96, 3.932, 8.542], [3.571, 0.845, 5.398], [2.392, 4.998, 7.66], [2.441, 1.864, 12.335], [5.975, 6.798, 9.732], [8.542, 5.055, 11.129], [2.43, 1.911, 5.915], [3.45, 0.897, 11.522], [4.586, 3.149, 10.385], [3.067, 0.732, 9.944], [4.439, 0.126, 7.759], [2.667, 3.712, 12.351], [9.932, 1.533, 7.414], [10.468, 4.588, 13.609], [8.894, 1.224, 11.486], [4.725, 6.641, 11.943], [4.771, 2.489, 8.937], [2.814, 9.036, 13.296], [5.525, 4.375, 10.676], [3.667, 1.329, 8.561], [3.103, 6.47, 9.825], [2.744, 3.464, 5.487], [8.448, 7.494, 6.713], [9.951, 8.088, 13.228], [3.812, 10.069, 12.305], [3.612, 7.319, 6.443], [2.513, 5.389, 12.252], [7.721, 10.218, 5.975], [0.664, 5.128, 5.794], [2.115, 6.365, 8.492], [6.062, 6.389, 8.182], [7.544, 1.979, 12.017], [2.249, 4.91, 6.035], [8.604, 1.15, 8.268], [9.87, 1.815, 5.811], [3.078, 3.574, 10.731], [9.58, 8.354, 10.666], [8.788, 6.125, 9.952], [9.361, 3.34, 5.473], [0.924, 1.578, 5.346], [7.606, 2.42, 8.083], [9.434, 7.773, 7.991], [8.337, 8.736, 5.672], [9.785, 7.274, 9.481], [4.711, 6.505, 7.321], [4.859, 1.861, 11.437], [7.852, 10.403, 7.587], [8.825, 10.267, 12.177], [9.651, 4.77, 6.217], [9.295, 4.494, 7.789], [0.71, 6.558, 9.254], [6.132, 10.405, 5.629], [3.072, 6.178, 5.387], [9.699, 4.945, 12.232], [4.128, 8.732, 5.857], [7.008, 7.414, 7.407], [8.808, 6.131, 5.882], [6.715, 4.896, 8.171], [2.352, 7.602, 7.453], [1.67, 10.141, 13.666], [8.712, 0.802, 5.231], [2.479, 7.99, 12.042], [2.51, 1.845, 7.542], [8.921, 0.976, 9.844], [7.232, 5.624, 11.895], [1.266, 3.677, 13.238], [8.626, 1.631, 23.695], [5.829, 8.838, 18.446], [8.617, 10.24, 19.638], [7.186, 5.127, 19.721], [9.414, 3.886, 17.744], [8.596, 3.382, 21.741], [2.174, 8.943, 18.956], [9.768, 5.113, 20.057], [0.942, 8.617, 23.769], [6.23, 4.738, 17.125], [7.23, 8.624, 19.938], [4.497, 3.182, 18.194], [4.751, 5.119, 22.225], [8.63, 8.624, 23.705], [8.594, 10.37, 21.749], [9.786, 10.095, 17.977], [5.871, 3.373, 21.929], [3.381, 1.624, 23.707], [8.599, 6.881, 21.74], [2.016, 1.451, 19.465], [0.626, 6.876, 21.94], [3.192, 7.071, 19.453], [1.596, 6.794, 17.003], [10.224, 8.558, 16.05], [3.382, 8.614, 23.695], [7.34, 6.872, 23.322], [6.811, 2.814, 18.899], [10.006, 5.128, 22.226], [4.576, 10.477, 17.964], [8.216, 5.713, 15.712], [7.335, 3.377, 23.321], [3.347, 6.853, 21.747], [8.292, 6.872, 19.639], [3.29, 0.007, 19.624], [10.006, 8.622, 22.238], [3.341, 10.376, 21.75], [3.342, 3.364, 21.742], [3.38, 5.11, 23.701], [10.007, 1.625, 22.234], [0.94, 1.625, 23.764], [0.937, 5.125, 23.759], [7.338, 10.374, 23.329], [8.697, 10.4, 16.256], [4.218, 7.452, 17.716], [0.619, 3.375, 21.943], [2.091, 10.371, 23.339], [6.191, 8.62, 23.753], [0.62, 10.372, 21.955], [3.101, 3.075, 19.655], [3.423, 6.931, 15.803], [6.185, 5.124, 23.751], [9.383, 1.61, 20.052], [8.627, 5.132, 23.692], [0.452, 5.302, 18.132], [5.762, 1.632, 17.456], [4.546, 1.558, 20.191], [4.444, 5.172, 19.87], [2.09, 6.867, 23.332], [0.434, 8.323, 18.06], [1.319, 6.628, 19.458], [4.75, 1.624, 22.231], [9.819, 8.59, 20.047], [6.188, 1.63, 23.754], [7.108, 10.487, 18.242], [4.536, 8.639, 20.064], [4.758, 8.618, 22.229], [8.639, 3.433, 19.561], [5.866, 10.374, 21.945], [2.001, 7.798, 14.547], [2.09, 3.371, 23.33], [5.872, 6.869, 21.93], [1.873, 4.112, 18.585], [3.522, 3.273, 15.195], [6.073, 2.125, 13.301], [3.993, 3.484, 13.428], [0.259, 7.609, 14.666], [4.879, 2.247, 15.732], [5.577, 6.998, 15.394], [6.151, 0.293, 13.942], [2.094, 2.31, 15.292], [6.777, 6.291, 16.424], [9.536, 6.865, 18.091], [4.104, 8.594, 14.31], [0.226, 5.843, 14.585], [6.176, 8.832, 14.094], [9.82, 0.726, 14.982], [7.287, 9.094, 15.742], [7.41, 8.234, 12.625], [6.907, 3.522, 14.366], [5.779, 4.384, 18.813], [9.754, 3.467, 14.545], [6.951, 7.22, 17.926], [0.813, 1.47, 13.826], [8.233, 3.654, 15.771], [7.593, 1.725, 16.466], [3.43, 4.977, 15.684]]}, "structure_after_r2SCAN": {"cell_angstrom": [10.5, 10.5, 29.0], "elements": "Si Si Si O Si O Si O O O O Si Si Si Si O O Si O Si Si O O Si O Si O O Si O O Si O Si O Si Si O Si Si Si O O O O O O O O Si O O O O Si O O O O O O O O O O O O O O O O O O Hf Hf O O O O O O O O O Hf O O O O O O O O Hf O O O Hf O Hf O O Hf O Hf Hf Hf O O O Hf O O Hf Hf O O Hf O O Hf Hf O O O Hf Hf O O Hf Hf O Hf O O O O Hf Hf O O Hf O O Ge Zr O Ge O O O O Ge O O O Zr O O O O Ge O O Zr Zr O O", "tags": "101111000111011101011101101001101000010001110000010101001001000001010111211112112111222122212111221211221122222222112222112121111211212112121221111111111111111111111111", "positions_angstrom": [[3.112, 6.717, 11.382], [4.583, 10.281, 6.156], [5.825, 5.96, 11.077], [10.005, 2.049, 12.043], [8.84, 8.702, 11.919], [8.202, 3.805, 10.167], [7.96, 3.932, 8.542], [3.571, 0.845, 5.398], [2.392, 4.998, 7.66], [2.243, 1.899, 12.19], [5.956, 6.821, 9.724], [8.476, 5.092, 11.122], [2.43, 1.911, 5.915], [3.325, 0.949, 11.475], [4.512, 3.197, 10.354], [3.024, 0.692, 9.906], [4.439, 0.126, 7.759], [2.54, 3.778, 12.217], [9.932, 1.533, 7.414], [10.36, 4.564, 13.566], [8.809, 1.174, 11.447], [4.698, 6.74, 11.94], [4.771, 2.489, 8.937], [2.653, 9.081, 13.198], [5.422, 4.433, 10.688], [3.667, 1.329, 8.561], [3.153, 6.487, 9.771], [2.744, 3.464, 5.487], [8.448, 7.494, 6.713], [9.65, 7.761, 12.944], [3.776, 10.208, 12.385], [3.612, 7.319, 6.443], [2.448, 5.473, 12.152], [7.721, 10.218, 5.975], [0.664, 5.128, 5.794], [2.115, 6.365, 8.492], [6.062, 6.389, 8.182], [7.32, 1.638, 11.914], [2.249, 4.91, 6.035], [8.604, 1.15, 8.268], [9.87, 1.815, 5.811], [2.98, 3.617, 10.613], [9.591, 8.467, 10.488], [8.776, 6.164, 9.973], [9.361, 3.34, 5.473], [0.924, 1.578, 5.346], [7.606, 2.42, 8.083], [9.434, 7.773, 7.991], [8.337, 8.736, 5.672], [9.801, 7.265, 9.446], [4.711, 6.505, 7.321], [4.723, 1.905, 11.416], [7.852, 10.403, 7.587], [9.074, 10.243, 12.193], [9.651, 4.77, 6.217], [9.295, 4.494, 7.789], [0.723, 6.53, 9.28], [6.132, 10.405, 5.629], [3.072, 6.178, 5.387], [9.638, 4.99, 12.203], [4.128, 8.732, 5.857], [7.008, 7.414, 7.407], [8.808, 6.131, 5.882], [6.715, 4.896, 8.171], [2.352, 7.602, 7.453], [1.463, 10.146, 13.483], [8.712, 0.802, 5.231], [2.484, 8.118, 11.846], [2.51, 1.845, 7.542], [8.903, 0.925, 9.83], [7.175, 5.676, 11.9], [1.181, 3.733, 13.147], [8.199, 1.599, 23.235], [5.323, 8.752, 18.098], [8.114, 10.245, 19.161], [6.95, 5.098, 19.245], [9.258, 3.828, 17.393], [8.169, 3.35, 21.28], [1.778, 9.049, 18.358], [9.46, 5.079, 19.638], [0.514, 8.585, 23.308], [6.128, 4.722, 16.699], [6.763, 8.61, 19.552], [4.176, 3.205, 17.645], [4.323, 5.087, 21.764], [8.202, 8.592, 23.244], [8.166, 10.338, 21.288], [9.217, 10.097, 17.48], [5.443, 3.341, 21.468], [2.953, 1.592, 23.247], [8.172, 6.849, 21.279], [1.701, 1.624, 18.845], [0.199, 6.844, 21.479], [2.577, 6.955, 18.813], [1.51, 6.786, 16.874], [10.033, 8.556, 15.669], [2.954, 8.582, 23.235], [6.913, 6.84, 22.861], [6.466, 2.765, 18.539], [9.579, 5.096, 21.766], [4.161, 10.452, 17.572], [8.041, 5.649, 15.284], [6.907, 3.345, 22.861], [2.92, 6.821, 21.287], [7.905, 6.906, 19.18], [2.842, 0.047, 19.149], [9.579, 8.59, 21.778], [2.913, 10.344, 21.29], [2.914, 3.332, 21.281], [2.952, 5.078, 23.241], [9.58, 1.593, 21.773], [0.512, 1.593, 23.303], [0.509, 5.093, 23.299], [6.91, 10.342, 22.869], [8.166, 10.341, 15.702], [3.938, 7.434, 17.266], [0.191, 3.343, 21.482], [1.664, 10.339, 22.878], [5.764, 8.588, 23.292], [0.192, 10.34, 21.495], [2.847, 3.171, 19.176], [3.212, 6.844, 15.443], [5.758, 5.092, 23.29], [8.994, 1.558, 19.611], [8.2, 5.1, 23.231], [0.097, 5.395, 17.842], [5.43, 1.558, 17.115], [4.174, 1.573, 19.719], [4.272, 5.052, 19.483], [1.662, 6.835, 22.871], [-0.001, 8.44, 17.669], [0.644, 6.987, 19.128], [4.322, 1.592, 21.77], [9.323, 8.652, 19.578], [5.76, 1.598, 23.294], [6.639, 10.358, 17.698], [4.008, 8.568, 19.618], [4.33, 8.586, 21.768], [8.322, 3.401, 19.141], [5.438, 10.342, 21.484], [1.787, 7.757, 14.236], [1.663, 3.339, 22.869], [5.445, 6.837, 21.47], [1.811, 4.816, 18.699], [3.307, 3.22, 14.962], [5.907, 1.867, 13.269], [3.835, 3.513, 13.264], [0.046, 7.541, 14.374], [4.688, 2.109, 15.291], [5.302, 6.768, 14.921], [6.426, 0.074, 14.134], [1.9, 2.237, 15.155], [6.638, 6.349, 15.973], [9.166, 6.826, 17.606], [3.902, 8.638, 14.238], [0.138, 5.785, 14.596], [6.0, 8.619, 13.744], [9.537, 0.719, 14.74], [7.261, 8.481, 15.253], [7.255, 8.424, 12.164], [6.797, 3.401, 13.988], [5.52, 4.37, 18.351], [9.657, 3.416, 14.459], [6.588, 7.21, 17.534], [0.593, 1.475, 13.683], [7.999, 3.617, 15.512], [7.284, 1.735, 16.191], [3.159, 4.877, 15.516]]}, "run_times": ["melt and quench of 2 cells with the learned potential PET-MAD, 64 runs (168 atoms): 2,109 to 6,136 s each on 4 vCPUs (AMD EPYC, Intel Xeon).", "r²SCAN relaxation, 128 runs (168 atoms): 109 to 1,569 s each on 16 vCPUs (AMD EPYC, Intel Xeon).", "HSE06 single point, 4 runs (168 atoms): 424 to 1,477 s each on 16 vCPUs (AMD EPYC, Intel Xeon)."]}